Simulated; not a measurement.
{"material": "PtSi on ZnTe(001)", "family": "semiconductors under one contact", "design": {"semiconductor": "ZnTe", "face": "(001)", "contact": "PtSi"}, "name": "PtSi on ZnTe(001)", "semiconductor": "ZnTe", "semiconductor_face": "(001)", "contact": "PtSi", "contact_structure": "MnP type", "contact_space_group": "Pnma", "spin": "none, so any magnetic order is left out", "terminating_element": null, "segregated_element": null, "method": "Periodic cells of alternating semiconductor and contact, each with two interfaces and its own orientation of the contact, which takes the strain. The learned potential PET-MAD chose each cell's endings and arrangement. Our DFT code then relaxed all but the semiconductor's middle in r²SCAN (PAW, 480 eV). A barrier joins r²SCAN's Fermi level to the bulk's HSE06 band edges through the electrostatic potential in that middle, with spin–orbit coupling in the valence edge. It and the interface energy are means of the cell's two interfaces. The interface energy is against the bulk semiconductor and the strained contact, whose strain energy is the learned potential's, at the chemical potentials given, which are in the middle of any range that is left free, and against the pure element for any added atoms. That with no reservoir has each cell at the potentials that favour it least, of those that the two crystals allow. A relaxation has settled once its forces are under 0.12 eV/Å and the next step promises under 0.03 eV, or once they are under 0.35 eV/Å and two steps have gained under 0.03 eV.", "check_against_measurements": {"summary": "The calculated electron barriers were compared with 84 published values, for cleanly laid metals and a few silicides on 16 semiconductors, and their difference between two semiconductors under one contact was 0.42 eV off (root mean square), or 0.38 eV without two partly finished cases. Diamond, SiC, GaN and ZnO were then set aside, as their barriers had been 0.6 to 1.2 eV off in separate checks of changing the contact, and on the other eleven it was 0.30 eV off, against 0.58 eV for predicting none, with barriers that were 0.16 eV too low on average, and nearly 0.4 eV on ZnS, ZnTe and CdTe. The difference between two contacts on one III–V crystal was worse than predicting none, and so was that between two nitrides or other such compounds on Si or Ge. On Ge, counting a later comparison, six of the seven contacts that were calculated under 0.35 eV measure 0.49 to 0.60. The ordered alloys, InAs, GaSb, AlSb, AlP, BP, BAs, BeTe, CdSe, the polar faces of CdS, compound contacts on any of these but Si and Ge, hole barriers, interface energies and the effect of changing the face are unchecked.", "properties": {"electron barrier": {"bar": "missed, with an error in a change of 0.42 eV, against a bar of 0.40 and 1.50 for predicting no change, once two partly finished cases are counted", "least_change_taken_as_resolved": "0.45 eV"}}, "failed": {"a barrier's change between two contacts on one III–V crystal": "an error in a change of 0.22 eV, against a bar of 0.40 and 0.17 for predicting no change", "a barrier's change between two nitrides or other such compounds on Si or Ge": "an error in a change of 0.36 eV, against a bar of 0.40 and 0.26 for predicting no change"}}, "notes": ["every interface is clean and at 0 K; the search lets the outer 3 to 4 Å of each crystal mix, which for a reactive metal can take up most or all of the contact, as that may be only 11 Å thick", "the search is short and can miss the lowest arrangement, and the barriers have no image lowering or band bending", "the k-mesh is shifted to leave out the zone's centre, so states at a band's very edge aren't sampled; a negative barrier means that the Fermi level lies in the band, and its size is rough", "VASP supplied the band edges' small steps from the k-mesh to the true extrema, and the spin–orbit shift"], "caution": "Some of these results are doubtful; see the notes after them.", "electron_barrier_eV": 0.93, "hole_barrier_eV": 1.03, "hse06_band_gap_eV": 1.96, "interface_energy_J_per_m2": 0.95, "interface_energy_with_no_reservoir_J_per_m2": 1.69, "values_are": "means over the cells", "cells_without_a_result": 0, "barrier_standard_error_eV": 0.1, "barrier_standard_error_is": "from the 0.14 eV by which such a contact's cells usually scatter", "chemical_potentials_against_the_elements_eV": {"Zn": -0.57, "Te": -0.57, "Pt": -0.69, "Si": -0.69}, "cells": [{"contact_face": "(100)", "contact_strains_percent": [2.8, 1.5], "area_angstrom2": 112.2, "formula": "Pt50Si40Te54Zn48", "electron_barrier_eV": 0.94, "hole_barrier_eV": 1.01, "interface_energy_J_per_m2": 0.96, "k_mesh": [4, 2, 1], "largest_force_eV_per_angstrom": 0.111, "relaxation_settled": true, "thickest_mixed_layer_angstrom": 0.0, "contact_atoms": 90, "contact_atoms_over_3.6_angstrom_from_the_semiconductors": 60, "structure_from_the_learned_potential": {"lattice_angstrom": [[4.324, 4.324, 0.0], [-12.971, 12.971, 0.0], [2.38, -2.028, 39.315]], "species": ["Pt", "Pt", "Pt", "Pt", "Pt", "Pt", "Pt", "Pt", "Pt", "Pt", "Si", "Si", "Si", "Si", "Si", "Si", "Si", "Si", "Si", "Si", "Pt", "Pt", "Pt", "Pt", "Pt", "Pt", "Pt", "Pt", "Pt", "Pt", "Te", "Te", "Te", "Te", "Te", "Te", "Zn", "Zn", "Zn", "Zn", "Zn", "Zn", "Te", "Te", "Te", "Te", "Te", "Te", "Zn", "Zn", "Zn", "Zn", "Zn", "Zn", "Te", "Te", "Te", "Te", "Te", "Te", "Zn", "Zn", "Zn", "Zn", "Zn", "Zn", "Te", "Te", "Te", "Te", "Te", "Te", "Zn", "Zn", "Zn", "Zn", "Zn", "Zn", "Te", "Te", "Te", "Te", "Te", "Te", "Zn", "Zn", "Zn", "Zn", "Zn", "Zn", "Te", "Te", "Te", "Te", "Te", "Te", "Zn", "Zn", "Zn", "Zn", "Zn", "Zn", "Te", "Te", "Te", "Te", "Te", "Te", "Zn", "Zn", "Zn", "Zn", "Zn", "Zn", "Te", "Te", "Te", "Te", "Te", "Te", "Zn", "Zn", "Zn", "Zn", "Zn", "Zn", "Te", "Te", "Te", "Te", "Te", "Te", "Pt", "Pt", "Pt", "Pt", "Pt", "Pt", "Pt", "Pt", "Pt", "Pt", "Si", "Si", "Si", "Si", "Si", "Si", "Si", "Si", "Si", "Si", "Pt", "Pt", "Pt", "Pt", "Pt", "Pt", "Pt", "Pt", "Pt", "Pt", "Si", "Si", "Si", "Si", "Si", "Si", "Si", "Si", "Si", "Si", "Pt", "Pt", "Pt", "Pt", "Pt", "Pt", "Pt", "Pt", "Pt", "Pt", "Si", "Si", "Si", "Si", "Si", "Si", "Si", "Si", "Si", "Si"], "cartesian_positions_angstrom": [[-7.726, 15.786, -17.744], [-3.049, 7.521, -17.764], [2.168, 2.374, -17.786], [-5.612, 10.081, -17.734], [2.569, 5.478, -17.779], [-2.654, 10.575, -17.77], [-0.402, 4.99, -17.703], [-5.214, 13.166, -17.628], [0.01, 7.983, -17.624], [-8.178, 12.701, -17.589], [0.474, 0.855, -16.734], [-4.811, 5.991, -16.619], [-7.34, 8.615, -16.502], [-2.242, 3.465, -16.31], [-10.008, 11.271, -16.158], [-9.129, 14.897, -15.951], [-1.362, 6.985, -15.846], [1.33, 4.473, -15.865], [-6.602, 12.205, -15.714], [-3.866, 9.581, -15.87], [-1.24, 1.598, -15.179], [-3.597, 7.386, -15.117], [-11.96, 12.244, -15.081], [-6.539, 6.859, -15.109], [1.623, 2.25, -15.124], [-6.058, 9.957, -15.009], [-9.143, 9.32, -14.979], [-4.166, 4.37, -14.94], [-0.877, 4.847, -14.924], [-8.817, 12.888, -14.808], [-4.421, 11.256, -13.154], [-0.014, 6.626, -13.034], [-8.418, 15.011, -12.982], [-0.091, 2.566, -12.977], [-8.666, 10.914, -12.914], [-4.298, 6.256, -12.876], [-10.703, 15.136, -11.629], [-2.302, 10.803, -11.559], [-2.083, 6.495, -11.406], [-6.46, 10.836, -11.447], [2.089, 6.434, -11.427], [-10.738, 10.76, -11.306], [-10.808, 13.027, -9.985], [-6.469, 8.636, -10.003], [2.179, 4.273, -9.981], [-2.201, 8.682, -9.962], [-2.153, 4.31, -9.925], [-6.466, 12.936, -9.845], [-12.956, 12.986, -8.418], [-0.018, 8.665, -8.409], [0.021, 4.307, -8.4], [-4.34, 8.64, -8.401], [-8.675, 12.987, -8.379], [-8.594, 8.642, -8.377], [-8.648, 10.813, -6.883], [-8.647, 15.156, -6.888], [-4.327, 6.488, -6.885], [-4.318, 10.798, -6.881], [0.002, 2.158, -6.884], [-0.001, 6.488, -6.905], [-2.162, 10.809, -5.35], [-6.486, 10.809, -5.35], [2.162, 6.486, -5.35], [-2.162, 6.486, -5.35], [-6.486, 15.133, -5.35], [2.162, 2.162, -5.35], [-6.486, 8.647, -3.822], [-6.486, 12.971, -3.822], [-2.162, 4.324, -3.822], [-2.162, 8.647, -3.822], [-10.809, 12.971, -3.822], [2.162, 4.324, -3.822], [0.0, 8.647, -2.293], [-4.324, 8.647, -2.293], [4.324, 4.324, -2.293], [0.0, 4.324, -2.293], [-4.324, 12.971, -2.293], [-8.647, 12.971, -2.293], [-4.324, 6.486, -0.764], [-4.324, 10.809, -0.764], [0.0, 2.162, -0.764], [0.0, 6.486, -0.764], [-8.647, 10.809, -0.764], [-8.647, 15.133, -0.764], [2.162, 6.486, 0.764], [-2.162, 6.486, 0.764], [-6.486, 15.133, 0.764], [2.162, 2.162, 0.764], [-2.162, 10.809, 0.764], [-6.486, 10.809, 0.764], [-2.162, 4.324, 2.293], [-2.162, 8.647, 2.293], [-10.809, 12.971, 2.293], [2.162, 4.324, 2.293], [-6.486, 8.647, 2.293], [-6.486, 12.971, 2.293], [4.324, 4.324, 3.822], [0.0, 4.324, 3.822], [-4.324, 12.971, 3.822], [-8.647, 12.971, 3.822], [0.0, 8.647, 3.822], [-4.324, 8.647, 3.822], [0.0, 2.162, 5.35], [0.0, 6.486, 5.35], [-8.647, 10.809, 5.35], [-8.647, 15.133, 5.35], [-4.324, 6.486, 5.35], [-4.324, 10.809, 5.35], [-6.481, 15.148, 6.862], [2.164, 2.108, 6.85], [-2.152, 10.784, 6.861], [-6.495, 10.831, 6.867], [2.157, 6.521, 6.853], [-2.165, 6.474, 6.871], [2.194, 4.307, 8.309], [-6.479, 8.638, 8.378], [-6.523, 13.01, 8.427], [-2.108, 8.627, 8.444], [-2.217, 4.332, 8.45], [-10.796, 12.95, 8.47], [0.045, 4.255, 9.772], [-4.285, 8.712, 9.87], [-4.337, 12.885, 9.873], [-8.682, 17.273, 9.902], [-8.648, 13.1, 10.031], [-0.008, 8.536, 10.1], [-8.386, 10.776, 11.341], [-0.066, 2.175, 11.372], [-4.696, 6.576, 11.448], [0.169, 6.254, 11.451], [-4.422, 10.807, 11.494], [-9.053, 15.236, 11.626], [-2.016, 2.315, 13.278], [-6.947, 7.325, 13.381], [-6.477, 10.633, 13.394], [1.577, 2.627, 13.414], [-12.042, 12.512, 13.475], [-8.969, 12.985, 13.566], [-4.343, 4.826, 13.584], [-1.385, 5.456, 13.544], [-9.498, 10.051, 13.584], [-3.685, 7.692, 13.638], [3.002, 4.419, 14.18], [-2.241, 9.443, 14.341], [-7.369, 14.639, 14.342], [-4.759, 12.14, 14.318], [0.298, 6.932, 14.432], [-0.376, 3.499, 14.592], [-5.56, 8.703, 14.745], [-10.718, 13.796, 14.969], [-8.098, 11.262, 15.086], [-2.964, 5.975, 15.204], [-5.777, 10.749, 16.078], [2.451, 5.98, 16.053], [1.995, 3.019, 16.072], [-2.798, 11.18, 16.16], [-3.273, 8.2, 16.24], [-8.376, 13.427, 16.225], [-7.897, 16.396, 16.195], [-5.327, 13.834, 16.225], [-0.185, 8.615, 16.245], [-0.605, 5.507, 16.2], [-2.279, 3.908, 17.11], [-4.961, 6.595, 17.166], [-7.448, 9.146, 17.122], [-10.06, 11.784, 17.178], [0.303, 1.4, 17.022], [-1.544, 7.446, 17.883], [-4.117, 10.102, 17.876], [-6.673, 12.685, 17.892], [-9.314, 15.297, 17.824], [1.144, 4.867, 17.794], [-1.217, 5.267, 18.87], [-3.832, 7.917, 18.9], [-6.406, 10.506, 18.871], [-8.996, 13.138, 18.878], [1.353, 2.685, 18.818], [-4.293, 4.852, 18.892], [-6.82, 7.475, 18.947], [-9.396, 10.048, 18.901], [-12.044, 12.66, 18.874], [-1.66, 2.262, 18.898], [0.481, 6.847, 19.889], [-2.134, 9.485, 19.952], [-4.68, 12.002, 19.99], [-7.256, 14.691, 19.899], [3.057, 4.292, 19.902], [-2.942, 5.899, 20.606], [-5.531, 8.506, 20.755], [-8.042, 11.092, 20.672], [-10.726, 13.776, 20.618], [-0.307, 3.295, 20.658]]}, "structure_relaxed_in_r2scan": {"lattice_angstrom": [[4.324, 4.324, 0.0], [-12.971, 12.971, 0.0], [2.407, -1.996, 39.311]], "species": ["Pt", "Pt", "Pt", "Pt", "Pt", "Pt", "Pt", "Pt", "Pt", "Pt", "Si", "Si", "Si", "Si", "Si", "Si", "Si", "Si", "Si", "Si", "Pt", "Pt", "Pt", "Pt", "Pt", "Pt", "Pt", "Pt", "Pt", "Pt", "Te", "Te", "Te", "Te", "Te", "Te", "Zn", "Zn", "Zn", "Zn", "Zn", "Zn", "Te", "Te", "Te", "Te", "Te", "Te", "Zn", "Zn", "Zn", "Zn", "Zn", "Zn", "Te", "Te", "Te", "Te", "Te", "Te", "Zn", "Zn", "Zn", "Zn", "Zn", "Zn", "Te", "Te", "Te", "Te", "Te", "Te", "Zn", "Zn", "Zn", "Zn", "Zn", "Zn", "Te", "Te", "Te", "Te", "Te", "Te", "Zn", "Zn", "Zn", "Zn", "Zn", "Zn", "Te", "Te", "Te", "Te", "Te", "Te", "Zn", "Zn", "Zn", "Zn", "Zn", "Zn", "Te", "Te", "Te", "Te", "Te", "Te", "Zn", "Zn", "Zn", "Zn", "Zn", "Zn", "Te", "Te", "Te", "Te", "Te", "Te", "Zn", "Zn", "Zn", "Zn", "Zn", "Zn", "Te", "Te", "Te", "Te", "Te", "Te", "Pt", "Pt", "Pt", "Pt", "Pt", "Pt", "Pt", "Pt", "Pt", "Pt", "Si", "Si", "Si", "Si", "Si", "Si", "Si", "Si", "Si", "Si", "Pt", "Pt", "Pt", "Pt", "Pt", "Pt", "Pt", "Pt", "Pt", "Pt", "Si", "Si", "Si", "Si", "Si", "Si", "Si", "Si", "Si", "Si", "Pt", "Pt", "Pt", "Pt", "Pt", "Pt", "Pt", "Pt", "Pt", "Pt", "Si", "Si", "Si", "Si", "Si", "Si", "Si", "Si", "Si", "Si"], "cartesian_positions_angstrom": [[-7.705, 15.734, -17.722], [-3.031, 7.48, -17.732], [2.233, 2.314, -17.791], [-5.608, 10.065, -17.778], [2.628, 5.377, -17.766], [-2.648, 10.511, -17.791], [-0.324, 4.938, -17.702], [-5.235, 13.128, -17.663], [0.031, 7.948, -17.503], [-8.151, 12.651, -17.603], [0.49, 0.847, -16.73], [-4.877, 5.969, -16.621], [-7.371, 8.64, -16.562], [-2.354, 3.522, -16.086], [-9.989, 11.342, -16.199], [-9.134, 14.949, -15.898], [-1.491, 7.043, -15.746], [1.339, 4.497, -15.814], [-6.617, 12.255, -15.671], [-3.963, 9.575, -15.918], [-1.25, 1.651, -15.165], [-3.763, 7.406, -15.098], [-11.918, 12.269, -15.066], [-6.692, 6.879, -15.155], [1.606, 2.258, -15.118], [-6.114, 9.986, -15.018], [-9.168, 9.419, -15.039], [-4.323, 4.44, -14.821], [-0.86, 4.926, -14.904], [-8.814, 12.926, -14.784], [-4.391, 11.267, -13.193], [-0.039, 6.659, -13.018], [-8.382, 15.038, -12.985], [-0.098, 2.655, -12.977], [-8.67, 10.914, -12.929], [-4.263, 6.327, -12.792], [-10.697, 15.132, -11.698], [-2.296, 10.762, -11.57], [-2.058, 6.465, -11.364], [-6.465, 10.764, -11.504], [2.098, 6.397, -11.458], [-10.719, 10.745, -11.307], [-10.798, 13.032, -9.996], [-6.481, 8.608, -9.988], [2.183, 4.25, -9.984], [-2.2, 8.667, -9.926], [-2.137, 4.268, -9.905], [-6.45, 12.894, -9.873], [-12.948, 12.981, -8.444], [-0.005, 8.657, -8.414], [0.032, 4.29, -8.405], [-4.352, 8.636, -8.405], [-8.662, 12.986, -8.413], [-8.604, 8.641, -8.387], [-8.65, 10.817, -6.881], [-8.641, 15.149, -6.89], [-4.326, 6.481, -6.874], [-4.318, 10.796, -6.871], [0.006, 2.142, -6.875], [0.002, 6.476, -6.896], [-2.162, 10.809, -5.35], [-6.486, 10.809, -5.35], [2.162, 6.486, -5.35], [-2.162, 6.486, -5.35], [-6.486, 15.133, -5.35], [2.162, 2.162, -5.35], [-6.486, 8.647, -3.822], [-6.486, 12.971, -3.822], [-2.162, 4.324, -3.822], [-2.162, 8.647, -3.822], [-10.809, 12.971, -3.822], [2.162, 4.324, -3.822], [0.0, 8.647, -2.293], [-4.324, 8.647, -2.293], [4.324, 4.324, -2.293], [0.0, 4.324, -2.293], [-4.324, 12.971, -2.293], [-8.647, 12.971, -2.293], [-4.324, 6.486, -0.764], [-4.324, 10.809, -0.764], [0.0, 2.162, -0.764], [0.0, 6.486, -0.764], [-8.647, 10.809, -0.764], [-8.647, 15.133, -0.764], [2.162, 6.486, 0.764], [-2.162, 6.486, 0.764], [-6.486, 15.133, 0.764], [2.162, 2.162, 0.764], [-2.162, 10.809, 0.764], [-6.486, 10.809, 0.764], [-2.162, 4.324, 2.293], [-2.162, 8.647, 2.293], [-10.809, 12.971, 2.293], [2.162, 4.324, 2.293], [-6.486, 8.647, 2.293], [-6.486, 12.971, 2.293], [4.324, 4.324, 3.822], [0.0, 4.324, 3.822], [-4.324, 12.971, 3.822], [-8.647, 12.971, 3.822], [0.0, 8.647, 3.822], [-4.324, 8.647, 3.822], [0.0, 2.162, 5.35], [0.0, 6.486, 5.35], [-8.647, 10.809, 5.35], [-8.647, 15.133, 5.35], [-4.324, 6.486, 5.35], [-4.324, 10.809, 5.35], [-6.481, 15.156, 6.874], [2.164, 2.112, 6.866], [-2.148, 10.771, 6.874], [-6.496, 10.812, 6.881], [2.158, 6.5, 6.88], [-2.169, 6.46, 6.893], [2.237, 4.287, 8.337], [-6.429, 8.618, 8.367], [-6.506, 13.004, 8.396], [-2.085, 8.617, 8.444], [-2.219, 4.313, 8.454], [-10.77, 12.96, 8.459], [0.062, 4.224, 9.77], [-4.235, 8.694, 9.915], [-4.3, 12.854, 9.828], [-8.609, 17.262, 9.965], [-8.601, 13.091, 10.04], [0.006, 8.522, 10.159], [-8.465, 10.734, 11.256], [-0.076, 2.172, 11.388], [-4.788, 6.567, 11.445], [0.123, 6.207, 11.447], [-4.468, 10.831, 11.477], [-9.076, 15.193, 11.668], [-2.077, 2.301, 13.245], [-7.047, 7.306, 13.364], [-6.565, 10.795, 13.276], [1.443, 2.655, 13.488], [-12.1, 12.566, 13.488], [-8.996, 13.139, 13.617], [-4.38, 4.846, 13.581], [-1.42, 5.402, 13.529], [-9.528, 10.217, 13.565], [-3.763, 7.702, 13.63], [2.924, 4.428, 14.13], [-2.293, 9.436, 14.284], [-7.373, 14.736, 14.383], [-4.834, 12.268, 14.214], [0.224, 6.937, 14.364], [-0.483, 3.468, 14.652], [-5.641, 8.823, 14.509], [-10.758, 13.827, 15.021], [-8.089, 11.325, 15.089], [-2.967, 5.954, 15.197], [-5.748, 10.733, 15.962], [2.522, 5.953, 16.064], [2.046, 3.038, 16.119], [-2.743, 11.089, 16.166], [-3.166, 8.132, 16.233], [-8.31, 13.42, 16.254], [-7.864, 16.38, 16.244], [-5.28, 13.804, 16.196], [-0.112, 8.537, 16.254], [-0.556, 5.499, 16.184], [-2.216, 3.871, 17.096], [-4.91, 6.562, 17.114], [-7.385, 9.096, 17.021], [-10.016, 11.783, 17.156], [0.342, 1.406, 17.062], [-1.541, 7.444, 17.891], [-4.161, 10.095, 17.816], [-6.643, 12.71, 17.891], [-9.313, 15.334, 17.868], [1.154, 4.907, 17.836], [-1.257, 5.276, 18.877], [-3.892, 7.944, 18.868], [-6.452, 10.52, 18.803], [-9.018, 13.174, 18.879], [1.358, 2.727, 18.853], [-4.319, 4.901, 18.894], [-6.848, 7.494, 18.917], [-9.395, 10.111, 18.898], [-12.061, 12.743, 18.907], [-1.664, 2.33, 18.968], [0.47, 6.847, 19.884], [-2.156, 9.517, 19.903], [-4.704, 12.024, 19.935], [-7.239, 14.722, 19.886], [3.078, 4.362, 19.955], [-2.927, 5.896, 20.619], [-5.522, 8.512, 20.707], [-7.988, 11.07, 20.676], [-10.678, 13.761, 20.658], [-0.244, 3.269, 20.746]]}}, {"contact_face": "(100)", "contact_strains_percent": [6.2, -1.7], "area_angstrom2": 112.2, "formula": "Pt50Si40Te54Zn48", "electron_barrier_eV": 0.92, "hole_barrier_eV": 1.04, "interface_energy_J_per_m2": 0.94, "k_mesh": [4, 2, 1], "largest_force_eV_per_angstrom": 0.101, "relaxation_settled": true, "thickest_mixed_layer_angstrom": 0.0, "contact_atoms": 90, "contact_atoms_over_3.6_angstrom_from_the_semiconductors": 59, "structure_from_the_learned_potential": {"lattice_angstrom": [[4.324, 8.647, 0.0], [-8.647, 8.647, 0.0], [-2.808, 1.774, 39.31]], "species": ["Pt", "Pt", "Pt", "Pt", "Pt", "Pt", "Pt", "Pt", "Pt", "Pt", "Si", "Si", "Si", "Si", "Si", "Si", "Si", "Si", "Si", "Si", "Pt", "Pt", "Pt", "Pt", "Pt", "Pt", "Pt", "Pt", "Pt", "Pt", "Te", "Te", "Te", "Te", "Te", "Te", "Zn", "Zn", "Zn", "Zn", "Zn", "Zn", "Te", "Te", "Te", "Te", "Te", "Te", "Zn", "Zn", "Zn", "Zn", "Zn", "Zn", "Te", "Te", "Te", "Te", "Te", "Te", "Zn", "Zn", "Zn", "Zn", "Zn", "Zn", "Te", "Te", "Te", "Te", "Te", "Te", "Zn", "Zn", "Zn", "Zn", "Zn", "Zn", "Te", "Te", "Te", "Te", "Te", "Te", "Zn", "Zn", "Zn", "Zn", "Zn", "Zn", "Te", "Te", "Te", "Te", "Te", "Te", "Zn", "Zn", "Zn", "Zn", "Zn", "Zn", "Te", "Te", "Te", "Te", "Te", "Te", "Zn", "Zn", "Zn", "Zn", "Zn", "Zn", "Te", "Te", "Te", "Te", "Te", "Te", "Zn", "Zn", "Zn", "Zn", "Zn", "Zn", "Te", "Te", "Te", "Te", "Te", "Te", "Pt", "Pt", "Pt", "Pt", "Pt", "Pt", "Pt", "Pt", "Pt", "Pt", "Si", "Si", "Si", "Si", "Si", "Si", "Si", "Si", "Si", "Si", "Pt", "Pt", "Pt", "Pt", "Pt", "Pt", "Pt", "Pt", "Pt", "Pt", "Si", "Si", "Si", "Si", "Si", "Si", "Si", "Si", "Si", "Si", "Pt", "Pt", "Pt", "Pt", "Pt", "Pt", "Pt", "Pt", "Pt", "Pt", "Si", "Si", "Si", "Si", "Si", "Si", "Si", "Si", "Si", "Si"], "cartesian_positions_angstrom": [[-6.46, 10.896, -17.819], [-0.762, 3.162, -17.751], [-5.645, 7.352, -17.739], [-2.46, 10.06, -17.75], [1.27, 5.687, -17.752], [-1.61, 6.615, -17.714], [0.385, 9.09, -17.656], [-3.349, 13.488, -17.684], [-0.48, 12.52, -17.611], [-4.264, 16.912, -17.596], [-4.687, 9.537, -16.694], [-5.553, 13.038, -16.546], [-3.827, 6.082, -16.492], [2.26, 7.782, -16.342], [1.306, 11.219, -16.333], [0.646, 1.866, -15.972], [-0.346, 5.221, -15.897], [-1.231, 8.721, -15.798], [-2.832, 15.687, -15.775], [-1.985, 12.224, -15.696], [-5.78, 11.083, -15.221], [-4.933, 7.766, -15.143], [-2.991, 10.112, -15.08], [-1.082, 3.165, -15.046], [1.846, 5.762, -15.073], [0.993, 9.252, -14.951], [-2.03, 6.625, -14.969], [-4.064, 4.269, -14.926], [-3.777, 13.627, -14.972], [4.188, 8.608, -14.86], [0.254, 6.954, -13.148], [0.12, 10.942, -13.002], [-4.418, 6.311, -13.002], [-4.321, 11.178, -12.968], [-4.382, 15.235, -12.944], [-0.172, 1.945, -12.856], [-2.085, 6.518, -11.721], [-6.526, 10.767, -11.525], [-2.051, 10.8, -11.516], [-2.224, 15.108, -11.4], [2.147, 6.473, -11.335], [2.079, 10.799, -11.278], [-2.154, 8.624, -10.05], [-2.112, 4.428, -10.001], [-6.479, 8.649, -9.947], [-6.508, 12.914, -9.949], [-2.159, 12.938, -9.934], [2.142, 8.629, -9.823], [-4.29, 8.642, -8.438], [-4.282, 4.358, -8.428], [-4.329, 12.943, -8.399], [-0.014, 4.339, -8.389], [-8.624, 8.647, -8.356], [-0.064, 8.647, -8.376], [0.001, 2.176, -6.88], [-0.009, 6.489, -6.871], [-0.001, 10.835, -6.904], [-4.319, 6.5, -6.896], [-4.32, 10.786, -6.894], [-4.319, 15.11, -6.886], [-6.486, 6.486, -5.35], [-6.486, 10.809, -5.35], [2.162, 6.486, -5.35], [-2.162, 2.162, -5.35], [-2.162, 6.486, -5.35], [-2.162, 10.809, -5.35], [-6.486, 8.647, -3.822], [-6.486, 12.971, -3.822], [2.162, 8.647, -3.822], [-2.162, 4.324, -3.822], [-2.162, 8.647, -3.822], [-2.162, 12.971, -3.822], [-4.324, 4.324, -2.293], [-4.324, 8.647, -2.293], [-4.324, 12.971, -2.293], [4.324, 8.647, -2.293], [0.0, 4.324, -2.293], [0.0, 8.647, -2.293], [-4.324, 6.486, -0.764], [-4.324, 10.809, -0.764], [-4.324, 15.133, -0.764], [0.0, 2.162, -0.764], [0.0, 6.486, -0.764], [0.0, 10.809, -0.764], [-2.162, 2.162, 0.764], [-2.162, 6.486, 0.764], [-2.162, 10.809, 0.764], [-6.486, 6.486, 0.764], [-6.486, 10.809, 0.764], [2.162, 6.486, 0.764], [-2.162, 4.324, 2.293], [-2.162, 8.647, 2.293], [-2.162, 12.971, 2.293], [-6.486, 8.647, 2.293], [-6.486, 12.971, 2.293], [2.162, 8.647, 2.293], [4.324, 8.647, 3.822], [0.0, 4.324, 3.822], [0.0, 8.647, 3.822], [0.0, 12.971, 3.822], [-4.324, 8.647, 3.822], [-4.324, 12.971, 3.822], [0.0, 2.162, 5.35], [0.0, 6.486, 5.35], [0.0, 10.809, 5.35], [-4.324, 6.486, 5.35], [-4.324, 10.809, 5.35], [-4.324, 15.133, 5.35], [-6.485, 6.486, 6.868], [-6.492, 10.782, 6.868], [2.173, 6.514, 6.856], [2.17, 10.832, 6.859], [-2.166, 6.475, 6.852], [-2.17, 10.784, 6.856], [2.15, 4.33, 8.366], [-2.195, 12.95, 8.387], [2.234, 8.684, 8.406], [-2.21, 8.613, 8.41], [-2.181, 4.339, 8.451], [-6.5, 8.628, 8.464], [0.012, 8.683, 9.777], [-0.048, 12.969, 9.908], [-4.362, 12.868, 9.901], [-0.01, 4.404, 9.914], [-4.343, 8.666, 9.998], [-4.32, 17.216, 10.068], [-0.006, 10.757, 11.372], [0.677, 2.256, 11.368], [0.141, 6.612, 11.374], [-4.801, 6.432, 11.508], [-4.591, 14.967, 11.507], [-4.061, 10.813, 11.572], [-1.909, 10.982, 13.398], [-2.687, 14.599, 13.426], [2.025, 6.66, 13.446], [-0.198, 3.807, 13.468], [-5.777, 11.705, 13.502], [-7.915, 9.339, 13.577], [-1.045, 7.376, 13.577], [-5.055, 8.286, 13.579], [-4.199, 4.805, 13.591], [1.005, 9.954, 13.666], [-1.937, 5.279, 14.229], [-2.76, 8.857, 14.27], [-3.58, 12.49, 14.298], [-1.135, 1.878, 14.385], [-4.424, 15.927, 14.405], [1.656, 4.643, 14.829], [0.772, 8.022, 15.029], [-0.146, 11.555, 15.024], [-6.089, 9.864, 15.045], [-5.252, 6.402, 15.06], [2.552, 6.667, 16.126], [-2.323, 10.961, 16.141], [-3.191, 14.409, 16.172], [-0.56, 4.109, 16.145], [-5.189, 11.985, 16.163], [-4.289, 8.511, 16.2], [-3.464, 5.017, 16.208], [1.658, 10.198, 16.277], [-1.428, 7.564, 16.223], [0.272, 0.581, 16.248], [-0.574, 9.593, 17.221], [-1.433, 13.018, 17.171], [-6.599, 7.838, 17.181], [1.186, 2.682, 17.133], [0.31, 6.129, 17.156], [-2.301, 3.506, 17.833], [-3.165, 6.952, 17.837], [-4.016, 10.429, 17.838], [-4.869, 13.886, 17.86], [2.881, 8.714, 17.884], [1.118, 10.11, 18.968], [-4.087, 4.894, 18.879], [-4.932, 8.346, 18.882], [-5.784, 11.816, 18.853], [2.01, 6.648, 18.862], [-1.758, 11.076, 18.92], [-2.632, 14.553, 18.935], [-7.832, 9.372, 18.909], [-0.077, 4.141, 18.838], [-0.921, 7.594, 18.9], [-2.696, 8.995, 19.956], [-3.519, 12.45, 19.981], [-4.412, 15.881, 19.986], [-0.998, 2.041, 19.98], [-1.859, 5.525, 19.921], [-0.147, 11.51, 20.709], [-5.334, 6.338, 20.674], [-6.16, 9.798, 20.612], [1.647, 4.615, 20.565], [0.748, 8.039, 20.639]]}, "structure_relaxed_in_r2scan": {"lattice_angstrom": [[4.324, 8.647, 0.0], [-8.647, 8.647, 0.0], [-2.804, 1.789, 39.31]], "species": ["Pt", "Pt", "Pt", "Pt", "Pt", "Pt", "Pt", "Pt", "Pt", "Pt", "Si", "Si", "Si", "Si", "Si", "Si", "Si", "Si", "Si", "Si", "Pt", "Pt", "Pt", "Pt", "Pt", "Pt", "Pt", "Pt", "Pt", "Pt", "Te", "Te", "Te", "Te", "Te", "Te", "Zn", "Zn", "Zn", "Zn", "Zn", "Zn", "Te", "Te", "Te", "Te", "Te", "Te", "Zn", "Zn", "Zn", "Zn", "Zn", "Zn", "Te", "Te", "Te", "Te", "Te", "Te", "Zn", "Zn", "Zn", "Zn", "Zn", "Zn", "Te", "Te", "Te", "Te", "Te", "Te", "Zn", "Zn", "Zn", "Zn", "Zn", "Zn", "Te", "Te", "Te", "Te", "Te", "Te", "Zn", "Zn", "Zn", "Zn", "Zn", "Zn", "Te", "Te", "Te", "Te", "Te", "Te", "Zn", "Zn", "Zn", "Zn", "Zn", "Zn", "Te", "Te", "Te", "Te", "Te", "Te", "Zn", "Zn", "Zn", "Zn", "Zn", "Zn", "Te", "Te", "Te", "Te", "Te", "Te", "Zn", "Zn", "Zn", "Zn", "Zn", "Zn", "Te", "Te", "Te", "Te", "Te", "Te", "Pt", "Pt", "Pt", "Pt", "Pt", "Pt", "Pt", "Pt", "Pt", "Pt", "Si", "Si", "Si", "Si", "Si", "Si", "Si", "Si", "Si", "Si", "Pt", "Pt", "Pt", "Pt", "Pt", "Pt", "Pt", "Pt", "Pt", "Pt", "Si", "Si", "Si", "Si", "Si", "Si", "Si", "Si", "Si", "Si", "Pt", "Pt", "Pt", "Pt", "Pt", "Pt", "Pt", "Pt", "Pt", "Pt", "Si", "Si", "Si", "Si", "Si", "Si", "Si", "Si", "Si", "Si"], "cartesian_positions_angstrom": [[-6.479, 10.85, -17.802], [-0.709, 3.151, -17.773], [-5.665, 7.332, -17.691], [-2.457, 10.034, -17.771], [1.25, 5.638, -17.739], [-1.581, 6.594, -17.732], [0.36, 9.086, -17.629], [-3.342, 13.477, -17.709], [-0.517, 12.5, -17.565], [-4.212, 16.898, -17.591], [-4.675, 9.535, -16.673], [-5.575, 13.057, -16.564], [-3.83, 6.071, -16.486], [2.268, 7.824, -16.355], [1.287, 11.246, -16.344], [0.658, 1.902, -15.941], [-0.368, 5.245, -15.881], [-1.217, 8.79, -15.742], [-2.817, 15.742, -15.685], [-1.981, 12.276, -15.591], [-5.743, 11.119, -15.218], [-4.902, 7.78, -15.107], [-2.989, 10.164, -15.074], [-1.103, 3.174, -15.058], [1.811, 5.82, -15.068], [1.018, 9.305, -14.933], [-2.028, 6.672, -14.978], [-4.049, 4.295, -14.868], [-3.815, 13.697, -15.013], [4.166, 8.658, -14.852], [0.22, 6.976, -13.174], [0.194, 10.953, -12.981], [-4.446, 6.301, -12.998], [-4.306, 11.28, -12.966], [-4.45, 15.25, -12.964], [-0.123, 2.001, -12.87], [-2.139, 6.507, -11.708], [-6.478, 10.723, -11.548], [-2.017, 10.75, -11.585], [-2.29, 15.083, -11.439], [2.113, 6.42, -11.342], [2.145, 10.789, -11.275], [-2.151, 8.614, -10.041], [-2.116, 4.421, -9.973], [-6.484, 8.619, -9.942], [-6.511, 12.885, -9.926], [-2.162, 12.905, -9.956], [2.141, 8.603, -9.825], [-4.296, 8.636, -8.452], [-4.303, 4.355, -8.446], [-4.318, 12.936, -8.417], [-0.011, 4.334, -8.389], [-8.629, 8.634, -8.369], [-0.055, 8.645, -8.387], [-0.002, 2.164, -6.872], [-0.008, 6.487, -6.861], [-0.003, 10.832, -6.896], [-4.32, 6.494, -6.889], [-4.32, 10.781, -6.888], [-4.317, 15.101, -6.879], [-6.486, 6.486, -5.35], [-6.486, 10.809, -5.35], [2.162, 6.486, -5.35], [-2.162, 2.162, -5.35], [-2.162, 6.486, -5.35], [-2.162, 10.809, -5.35], [-6.486, 8.647, -3.822], [-6.486, 12.971, -3.822], [2.162, 8.647, -3.822], [-2.162, 4.324, -3.822], [-2.162, 8.647, -3.822], [-2.162, 12.971, -3.822], [-4.324, 4.324, -2.293], [-4.324, 8.647, -2.293], [-4.324, 12.971, -2.293], [4.324, 8.647, -2.293], [0.0, 4.324, -2.293], [0.0, 8.647, -2.293], [-4.324, 6.486, -0.764], [-4.324, 10.809, -0.764], [-4.324, 15.133, -0.764], [0.0, 2.162, -0.764], [0.0, 6.486, -0.764], [0.0, 10.809, -0.764], [-2.162, 2.162, 0.764], [-2.162, 6.486, 0.764], [-2.162, 10.809, 0.764], [-6.486, 6.486, 0.764], [-6.486, 10.809, 0.764], [2.162, 6.486, 0.764], [-2.162, 4.324, 2.293], [-2.162, 8.647, 2.293], [-2.162, 12.971, 2.293], [-6.486, 8.647, 2.293], [-6.486, 12.971, 2.293], [2.162, 8.647, 2.293], [4.324, 8.647, 3.822], [0.0, 4.324, 3.822], [0.0, 8.647, 3.822], [0.0, 12.971, 3.822], [-4.324, 8.647, 3.822], [-4.324, 12.971, 3.822], [0.0, 2.162, 5.35], [0.0, 6.486, 5.35], [0.0, 10.809, 5.35], [-4.324, 6.486, 5.35], [-4.324, 10.809, 5.35], [-4.324, 15.133, 5.35], [-6.482, 6.498, 6.886], [-6.494, 10.781, 6.897], [2.171, 6.503, 6.875], [2.172, 10.826, 6.871], [-2.166, 6.481, 6.866], [-2.173, 10.782, 6.87], [2.12, 4.328, 8.378], [-2.19, 12.954, 8.369], [2.231, 8.682, 8.392], [-2.247, 8.612, 8.415], [-2.171, 4.338, 8.439], [-6.518, 8.628, 8.474], [-0.002, 8.716, 9.76], [-0.034, 12.94, 9.903], [-4.364, 12.894, 9.898], [-0.048, 4.383, 9.993], [-4.38, 8.692, 10.054], [-4.355, 17.241, 10.125], [0.043, 10.752, 11.373], [0.779, 2.246, 11.374], [0.102, 6.645, 11.354], [-4.892, 6.389, 11.506], [-4.626, 14.979, 11.504], [-4.013, 10.86, 11.545], [-1.868, 10.983, 13.402], [-2.727, 14.642, 13.428], [1.953, 6.686, 13.415], [-0.138, 3.79, 13.513], [-5.698, 11.662, 13.509], [-7.885, 9.388, 13.632], [-0.975, 7.382, 13.593], [-4.999, 8.229, 13.563], [-4.177, 4.82, 13.578], [0.993, 9.851, 13.642], [-1.905, 5.265, 14.197], [-2.721, 8.837, 14.228], [-3.55, 12.505, 14.255], [-1.167, 1.864, 14.325], [-4.476, 15.985, 14.346], [1.721, 4.665, 14.786], [0.788, 8.01, 15.115], [-0.109, 11.524, 14.993], [-6.033, 9.841, 15.047], [-5.255, 6.385, 15.067], [2.605, 6.663, 16.107], [-2.317, 10.97, 16.152], [-3.184, 14.393, 16.168], [-0.622, 4.064, 16.192], [-5.179, 11.988, 16.152], [-4.229, 8.526, 16.163], [-3.431, 5.052, 16.191], [1.701, 10.26, 16.261], [-1.438, 7.516, 16.24], [0.234, 0.59, 16.308], [-0.575, 9.598, 17.179], [-1.427, 13.028, 17.152], [-6.62, 7.854, 17.157], [1.174, 2.688, 17.106], [0.305, 6.086, 17.137], [-2.319, 3.508, 17.868], [-3.185, 6.976, 17.854], [-4.008, 10.436, 17.843], [-4.86, 13.89, 17.873], [2.853, 8.695, 17.906], [1.066, 10.079, 18.966], [-4.109, 4.914, 18.863], [-4.979, 8.366, 18.845], [-5.803, 11.814, 18.822], [1.96, 6.609, 18.844], [-1.724, 11.112, 18.94], [-2.602, 14.572, 18.953], [-7.822, 9.365, 18.964], [-0.023, 4.167, 18.866], [-0.896, 7.639, 18.919], [-2.687, 9.021, 19.953], [-3.504, 12.465, 19.98], [-4.397, 15.881, 19.996], [-0.992, 2.038, 19.971], [-1.826, 5.529, 19.898], [-0.132, 11.504, 20.744], [-5.325, 6.335, 20.707], [-6.138, 9.781, 20.631], [1.662, 4.611, 20.591], [0.755, 8.045, 20.662]]}}], "notes_on_the_results": {"notes": ["in cells 1 and 2 the two interfaces together are rich in the semiconductor's anions, as the search could choose among a face's endings and add atoms; a real contact with fewer to draw on could have another barrier", "the search could add or remove atoms at the chemical potentials given, as if from a reservoir, and the interface energy includes what that gained; had the two crystals been their only source, with pure elements left over, the same cells would give 1.69 J/m², or less if those elements reacted in turn", "the calculated gap is 0.2 to 0.4 eV narrower than the measured one"]}, "run_times": ["structure search with the learned potential PET-MAD, 2 runs (192 atoms): 1,312 to 1,356 s each on 16 vCPUs (AMD EPYC).", "r²SCAN relaxation in our DFT code, 2 runs (192 atoms): 368 to 538 s each on 60 vCPUs (Intel Xeon).", "r²SCAN single point in our DFT code (192 atoms): 486 s on 60 vCPUs (AMD EPYC).", "r²SCAN single point in our DFT code (192 atoms): 1,229 s on 60 vCPUs (Intel Xeon)."]}